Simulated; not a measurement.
{"formula": "ScRh4PdGa2", "space_group": "P4/mmm", "property": "magnetic ground state among collinear orders", "method": {"name": "r²SCAN", "program": "dft", "known_error": "On metals with no moment on V to Ni or in an f shell in our tests, it told rightly whether a magnet has a net moment or is an antiferromagnet in 4 of 7, gave moments to 7 of 18 that have no magnetic order, and made weak magnets' moments several times too large. Its competing phases and elements may have used any of our builds. Put on one zero, their energies agreed within 0.13 meV per atom in nine of ten, but about one magnetic run in fifty ended in another state."}, "notes": ["The moments are spins alone, and a site's is that within a sphere whose radius is about 0.4 of its atom's shortest bond."], "caution": "Some of these results are doubtful; see the notes after them.", "values": {"magnetic_order": "ferromagnetic", "kind_of_order_is_decided_in_this_method": true, "net_moment_μB_per_formula_unit": 1.21, "magnetisation_T": 0.12, "site_moments_μB": {"Sc": -0.05, "Rh": 0.28, "Pd": 0.27}, "spin_polarisation_at_fermi_level_percent": -67, "list_of_orders": [{"order": "parallel spins", "energy_meV_per_magnetic_atom": 0}, {"order": "spins opposed in all of the Rh–Rh pairs at 3.10 Å (0.2 μB on Rh and 0.1 μB on Pd)", "energy_meV_per_magnetic_atom": 6.5}, {"order": "no moments", "energy_meV_per_magnetic_atom": 8.0}]}, "structure": {"cell": {"a": 4.352, "c": 6.103}, "sites": [["Sc", "1a", 0, 0, 0], ["Rh", "4i", 0, 0.5, 0.2542], ["Pd", "1d", 0.5, 0.5, 0.5], ["Ga", "1b", 0, 0, 0.5], ["Ga", "1c", 0.5, 0.5, 0]], "relaxed_in": "r²SCAN", "starting_structure": "a calculated one from the Open Quantum Materials Database"}, "ground_state": {"method": "r²SCAN", "program": "dft", "energy_above_hull_meV_per_atom": 80}, "notes_on_the_results": {"notes": ["By their coarse meshes of k-points, the list's energies can be several meV off.", "The polarisation is averaged over about 0.1 eV, and is negative since it favours the minority spin.", "DFT often gives a metal weak moments that the real one lacks, so this one's may not be real.", "This is the lowest state found from 12 collinear starts. The list's distances and energies, per Rh or Pd atom, are from rougher runs with fewer k-points, on the structure relaxed from parallel spins. With the two compared states relaxed and with the full k-points, the best other state, which has no moments, lies 6.7 meV per Rh or Pd atom higher."]}}